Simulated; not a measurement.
{"material": "amorphous B₆₄Zn₃₆ oxide", "family": "silicate glasses and oxynitrides", "design": {"base": "B", "second": "Zn", "second_percent": 36, "third": null, "third_percent": 0, "fourth": null, "fourth_percent": 0, "nitrogen": 0}, "nominal_atomic_percent": {"B": 27.59, "O": 56.9, "Zn": 15.52}, "method": "One cell of this glass, which learned potentials quenched from the melt and DFT then relaxed. One cell's values scatter about the glass's. Springs kept the hot anions from pairing. So fast a quench leaves more disorder than a real glass has, and the composition may really crystallise or unmix. VASP then calculated the cells in r²SCAN+rVV10 at one k-point, without spin. A cell counts as relaxed if no force is over 0.15 eV/Å. A learned potential proposes how the ions follow a strain or a field, and directions in which it slides are pinned. That can leave one cell's modulus a fifth too high. The moduli are Voigt's averages, an upper bound. Neighbours are counted within 1.32 times the cation's usual distance to its three nearest anions, and their means are over the cations. The mean bond length averages each kind of bond's median. The formation energy is from the elements' crystals and molecules, whose runs had their own cutoff and k-meshes, with no correction. The electrons' responses are plain r²SCAN's. The spectrum is of independent electrons on a finer mesh, with the empty bands raised by HSE06's shift. Tauc's line is fitted where α is 30,000 to 200,000 per cm, and no gap is given where it ends well below the cells' lowest transitions. The index is at 633 nm, from ε∞ in a finite field, with that spectrum's dispersion.", "check_against_measurements": {"summary": "Against measurements on dense films and bulk glasses of oxides and oxynitrides, this method's mean error, and its root-mean-square error in a change, were: density 1% low and 5% (45 cases); Young's modulus 18% low and 21% (29 cases); index 1% high and 3% (34 cases); dielectric constant κ 3% low and 37% (76 cases); Tauc gap 13% low and 23% (31 cases, and 1 with no value). Over amorphous materials of all sorts, they were 1% high and 2% for 50 bond lengths, and 1% high and 13% for 53 coordination numbers. No formation energy or thermal conductivity was compared.", "properties": {"density": {"bar": "met", "least_change_taken_as_resolved": "12%"}, "Young's modulus": {"bar": "missed, with an error in a change of 21% (23% among films), against a bar of 11% and 64% for predicting no change", "least_change_taken_as_resolved": "26%"}, "refractive index": {"bar": "missed, with an error in a change of 4.1% among films, against a bar of 3.5% and 19% for predicting no change", "least_change_taken_as_resolved": "7%"}, "dielectric constant κ": {"bar": "missed, with an error in a change of 37% (45% among films), against a bar of 15% and 90% for predicting no change", "least_change_taken_as_resolved": "57%"}, "Tauc gap": {"bar": "missed, with an error in a change of 23%, against a bar of 9% and 39% for predicting no change", "least_change_taken_as_resolved": "26%"}, "mean bond length": {"bar": "missed, with an error in a change of 2.7% among films, against a bar of 2% and 22% for predicting no change", "least_change_taken_as_resolved": "4%"}, "mean coordination number": {"bar": "missed, with an error in a change of 13% (15% among films), against a bar of 10% and 69% for predicting no change", "least_change_taken_as_resolved": "17%"}}}, "atoms_in_the_cell": {"B": 28, "O": 58, "Zn": 16}, "density_g_per_cm3": 3.29, "youngs_modulus_gpa": 60.731, "mean_coordination": 3.614, "mean_bond_length_angstrom": 1.654, "formation_energy_ev_per_atom": -2.224, "static_dielectric_constant": 7.132, "refractive_index": 1.644, "bulk_modulus_gpa": 48.132, "shear_modulus_gpa": 23.545, "electronic_dielectric_constant": 2.661, "hse06_gap_between_levels_at_gamma_ev": 5.014, "failures": [], "structure_from_the_learned_potential": {"cubic_cell_side_angstrom": 10.494, "positions_angstrom": {"B": [[9.224, 5.544, 3.446], [0.084, 7.017, 5.133], [10.238, 1.199, 6.444], [1.398, 4.743, 10.066], [10.258, 3.639, 6.529], [5.366, 2.93, 1.158], [5.812, 0.606, 4.2], [2.165, 0.332, 2.493], [0.601, 9.656, 5.157], [4.289, 1.425, 2.97], [2.238, 0.004, 0.136], [6.7, 6.766, 7.758], [10.481, 1.33, 2.586], [4.562, 5.744, 5.341], [6.794, 5.753, 4.239], [3.611, 1.266, 7.449], [6.133, 1.561, 7.434], [10.126, 3.622, 2.106], [2.689, 5.043, 1.992], [8.283, 0.52, 3.617], [3.06, 7.253, 8.406], [7.925, 8.507, 10.405], [8.786, 3.259, 10.402], [2.556, 9.651, 8.376], [8.938, 8.921, 4.735], [4.46, 8.277, 10.243], [8.822, 7.466, 6.651], [4.658, 6.642, 1.46]], "O": [[6.203, 5.604, 8.271], [4.29, 2.286, 1.798], [10.095, 4.382, 3.214], [7.211, 1.22, 4.077], [1.406, 6.735, 4.942], [9.102, 6.413, 2.341], [2.625, 10.12, 1.388], [0.946, 4.337, 6.367], [6.779, 7.069, 3.961], [2.948, 1.051, 3.281], [2.0, 1.308, 10.331], [5.003, 9.459, 9.862], [3.874, 7.274, 9.511], [0.792, 0.258, 2.722], [9.357, 2.071, 10.064], [10.317, 0.978, 7.782], [8.138, 7.168, 10.283], [0.451, 5.671, 9.793], [3.292, 2.487, 6.987], [4.618, 8.009, 1.108], [9.377, 4.205, 7.376], [5.788, 5.151, 4.981], [7.412, 8.962, 1.132], [8.258, 8.431, 5.819], [7.83, 3.922, 9.725], [5.257, 0.295, 2.805], [9.156, 1.306, 2.939], [7.771, 4.875, 3.791], [5.67, 10.163, 5.155], [4.375, 7.074, 5.307], [7.173, 0.793, 7.811], [0.425, 2.499, 2.049], [2.844, 8.474, 7.71], [1.715, 3.724, 9.176], [3.648, 4.798, 5.711], [4.922, 3.514, 10.473], [2.437, 6.167, 7.949], [6.217, 2.824, 6.932], [2.485, 4.328, 3.059], [6.016, 7.892, 7.416], [10.194, 7.273, 6.641], [8.343, 9.661, 3.783], [2.08, 4.603, 0.769], [10.296, 8.551, 4.594], [9.363, 3.984, 0.997], [9.565, 6.18, 4.68], [5.85, 6.011, 1.344], [10.207, 0.14, 5.556], [4.995, 1.932, 4.191], [2.634, 0.368, 7.784], [10.095, 2.433, 5.877], [4.918, 0.88, 7.624], [6.611, 2.986, 1.608], [8.084, 9.367, 9.354], [2.128, 9.511, 9.671], [3.488, 6.144, 1.892], [1.886, 9.611, 5.286], [8.075, 6.691, 7.443]], "Zn": [[4.676, 3.096, 5.675], [0.26, 5.791, 7.809], [5.708, 9.816, 1.277], [6.282, 9.581, 8.321], [8.709, 0.627, 8.944], [1.752, 4.852, 4.661], [7.485, 4.079, 7.767], [7.366, 7.239, 2.062], [5.97, 8.334, 5.338], [2.689, 4.283, 7.451], [2.744, 7.988, 5.573], [9.48, 6.042, 0.507], [0.659, 2.047, 9.141], [7.151, 3.06, 3.39], [3.084, 2.849, 0.239], [6.226, 5.007, 10.183]]}}, "structure_relaxed_by_dft": {"cubic_cell_side_angstrom": 10.475, "positions_angstrom": {"B": [[9.231, 5.559, 3.446], [0.08, 7.03, 5.129], [10.204, 1.21, 6.408], [1.372, 4.726, 10.066], [10.218, 3.645, 6.501], [5.347, 2.892, 1.158], [5.769, 0.596, 4.233], [2.108, 0.265, 2.485], [0.611, 9.654, 5.122], [4.249, 1.371, 2.973], [2.193, 10.416, 0.132], [6.672, 6.76, 7.758], [10.437, 1.327, 2.591], [4.55, 5.741, 5.294], [6.796, 5.745, 4.196], [3.629, 1.264, 7.448], [6.156, 1.577, 7.386], [10.145, 3.63, 2.112], [2.694, 5.029, 1.992], [8.243, 0.538, 3.629], [3.082, 7.224, 8.393], [7.917, 8.512, 10.365], [8.772, 3.244, 10.402], [2.555, 9.609, 8.344], [8.916, 8.926, 4.734], [4.476, 8.279, 10.23], [8.81, 7.493, 6.673], [4.664, 6.628, 1.458]], "O": [[6.187, 5.59, 8.27], [4.28, 2.211, 1.783], [10.14, 4.415, 3.212], [7.168, 1.227, 4.101], [1.4, 6.723, 4.935], [9.121, 6.436, 2.339], [2.545, 10.011, 1.386], [0.948, 4.31, 6.35], [6.799, 7.071, 3.948], [2.9, 1.003, 3.251], [1.974, 1.257, 10.334], [4.998, 9.475, 9.85], [3.902, 7.267, 9.496], [0.73, 0.225, 2.716], [9.353, 2.057, 10.06], [10.318, 0.985, 7.745], [8.101, 7.161, 10.271], [0.431, 5.652, 9.761], [3.296, 2.477, 6.974], [4.659, 8.001, 1.111], [9.355, 4.228, 7.357], [5.771, 5.133, 4.906], [7.441, 8.993, 1.121], [8.245, 8.46, 5.835], [7.809, 3.897, 9.721], [5.226, 0.234, 2.841], [9.107, 1.346, 2.95], [7.788, 4.871, 3.751], [5.641, 10.149, 5.214], [4.371, 7.073, 5.238], [7.211, 0.804, 7.713], [0.44, 2.49, 2.074], [2.864, 8.436, 7.675], [1.724, 3.701, 9.189], [3.645, 4.807, 5.711], [4.879, 3.515, 0.007], [2.447, 6.134, 7.963], [6.214, 2.844, 6.887], [2.606, 4.322, 3.089], [5.971, 7.877, 7.406], [10.184, 7.295, 6.651], [8.323, 9.659, 3.774], [1.984, 4.572, 0.828], [10.274, 8.539, 4.585], [9.35, 3.975, 1.017], [9.536, 6.186, 4.69], [5.855, 5.984, 1.379], [10.189, 0.155, 5.512], [4.93, 1.893, 4.197], [2.667, 0.353, 7.78], [10.02, 2.443, 5.848], [4.945, 0.9, 7.655], [6.6, 2.929, 1.601], [8.065, 9.353, 9.293], [2.083, 9.448, 9.625], [3.46, 6.141, 1.796], [1.897, 9.611, 5.245], [8.052, 6.707, 7.446]], "Zn": [[4.662, 3.11, 5.633], [0.277, 5.793, 7.777], [5.729, 9.825, 1.28], [6.251, 9.594, 8.26], [8.691, 0.643, 8.918], [1.722, 4.831, 4.628], [7.476, 4.081, 7.757], [7.38, 7.258, 2.047], [5.971, 8.318, 5.327], [2.697, 4.261, 7.448], [2.742, 7.976, 5.558], [9.468, 6.048, 0.506], [0.671, 2.03, 9.118], [7.184, 3.056, 3.368], [3.032, 2.81, 0.295], [6.208, 4.984, 10.188]]}}, "run_times": ["melt and quench on the learned potential PET-MAD-S 1.6 (with VASP's single points, to correct its pressure), 4 runs (102 atoms): 2,417 to 5,220 s each on 16 vCPUs (AMD EPYC, Intel Xeon).", "r²SCAN+rVV10 relaxation in VASP, 6 runs (100 to 102 atoms): 446 to 4,279 s each on 16 vCPUs (AMD EPYC).", "r²SCAN response to a field in VASP, 4 runs (100 to 102 atoms): 914 to 3,742 s each on 16 vCPUs (AMD EPYC, Intel Xeon).", "r²SCAN+rVV10 force constants in VASP, 4 runs (100 to 102 atoms): 851 to 1,162 s each on 16 vCPUs (AMD EPYC, Intel Xeon).", "r²SCAN+rVV10 elastic constants in VASP, 5 runs (100 to 102 atoms): 1,306 to 2,323 s each on 16 vCPUs (AMD EPYC, Intel Xeon).", "HSE06 levels in VASP, 4 runs (100 to 102 atoms): 160 to 219 s each on 16 vCPUs (AMD EPYC).", "r²SCAN optical spectrum in VASP, 4 runs (100 to 102 atoms): 595 to 1,850 s each on 16 vCPUs (AMD EPYC).", "melt and quench on the learned potential PET-MAD-S 1.6 (with VASP's single points, to correct its pressure), 2 runs (100 atoms): 7,097 to 7,144 s each on 4 vCPUs (AMD EPYC).", "r²SCAN+rVV10 elastic constants in VASP, with no result: 1,970 s on 16 vCPUs (AMD EPYC)."]}